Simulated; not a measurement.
{"property": "migration barrier, by several methods", "host": "YF3", "host_structure": "orthorhombic", "defect": "interstitial H", "charge": 1, "unpaired_electrons": 0, "definition": "The highest point of the lowest path that was found on which the guest can travel without end in at least one direction, counted from the defect's lowest form (a form is a relaxed local minimum), at a fixed charge and spin. As for diffusion in equilibrium, the path needn't pass through that form, though a guest that starts there has to get out of it first. The guest may take a host atom's site while that atom stays beside it (within 3.3 Å for the lowest form, unless the path has a lower one, and about 4.6 Å on the way, or 0.3 Å more in the larger cell). It leaves out the energy to form the defect, and any trapping at others. That path is r²SCAN's, for travel within the (0 1 0) plane. A rough first look in r²SCAN tried the charges +1 and −1. This one was taken as the lowest of those over part of the gap. It needn't be the stable one at a given Fermi level.", "in_every_method": "The structures are r²SCAN's, in fixed supercells on the host's r²SCAN lattice, and the other methods' values are at those. A method shares the doubts of those that it builds on. There is no zero-point, thermal or spin–orbit term, and the two functionals have no added dispersion term. The values are for supercells with no spin polarisation, and a state with opposite moments on two parts of the defect can be lower. A charged cell has a uniform background, and no correction, which would nearly cancel in a barrier.", "check_against_measurements": "Only the two functionals were set against measurements of anything like this defect. The search can miss a lower form or path, which no later method would mend, and a measured barrier can include trapping or be along a harder direction.", "methods": [{"method": "r²SCAN", "program": "dft", "how": "Plane-wave PAW DFT, on the host's r²SCAN lattice, with the supercell fixed and all atoms free. Forms were relaxed from many starts and joined by climbing-image elastic bands, in r²SCAN at 420 eV, in 64 sites with one mean-value k-point. The search then went on from its low forms and hops in 256 sites with the Γ point. In all it took 112 relaxations and 83 bands in r²SCAN. r²SCAN's barrier is from single points on the deciding structures, at 520 eV with one mean-value k-point. Those runs were made earlier, and aren't among the times below.", "known_error": "It missed 10 loosely measured barriers of interstitials, most in nitrides, by 0.43 eV on average (at worst 1.15 too low).", "barrier_eV": 0.41}, {"method": "HSE06", "program": "dft", "how": "r²SCAN's value, plus the change from r²SCAN to HSE06 in self-consistent single points, in 64 sites at 520 eV with one mean-value k-point.", "known_error": "With its own structures it did about as well as r²SCAN on those.", "barrier_eV": 0.41}, {"method": "RPA+ on r²SCAN's orbitals", "program": "dft", "how": "r²SCAN's value, plus the change from r²SCAN to exact exchange with random-phase correlation and a local short-range correction, evaluated once on r²SCAN's orbitals. That is for the whole cell of 64 sites at 500 eV, without the cores' correlation, at the one k-point (½, ½, 0).", "known_error": "It wasn't checked on this sort of defect, and was no nearer than r²SCAN to other guests' measured barriers. Another k-point moved its change by up to 0.24 eV in a test with a small gap, and by 0.03 or less in four others.", "barrier_eV": 0.38, "each_run_with_its_scf": ["6.4 minutes on 32 vCPUs, with 14 GiB", "8.6 minutes on 32 vCPUs, with 14 GiB"]}, {"method": "RPA+ on HSE06's orbitals", "program": "dft", "how": "HSE06's value, plus the change from HSE06 to exact exchange with random-phase correlation and a local short-range correction, evaluated once on HSE06's orbitals. That is for the whole cell of 64 sites at 500 eV, without the cores' correlation, at the one k-point (½, ½, 0).", "known_error": "It wasn't checked on this sort of defect, and was no nearer than r²SCAN to other guests' measured barriers. Other k-points moved its change by up to 0.05 eV in five hops in Si and Ge.", "barrier_eV": 0.38, "each_run_with_its_scf": ["9.6 minutes on 32 vCPUs, with 19 GiB", "8.5 minutes on 32 vCPUs, with 19 GiB"]}, {"method": "CCSD(T) embedded in RPA+", "program": "dft", "how": "The value in RPA+ on HSE06's orbitals, plus the change when coupled cluster with singles, doubles and perturbative triples replaces it for 56 electrons on and around 1 H, 6 F and 1 Y, in the same cell and at the same k-point. It keeps about 8 to 11 virtual natural orbitals for each occupied one, with an MP2 correction for more. The rest of the crystal stays in RPA+.", "known_error": "It wasn't checked on this sort of defect, and was no nearer than r²SCAN to other guests' measured barriers. A larger region or more virtual orbitals moved it by up to 0.03 eV in five simple closed-shell hops.", "barrier_eV": 0.39, "each_run_with_its_scf_and_rpa": ["28.7 minutes on 32 vCPUs, with 42 GiB", "22.8 minutes on 32 vCPUs, with 41 GiB"]}], "warnings_in_those_runs": {"correlation_precision": "With these settings, the correlated method runs partly below double precision."}, "structures": {"about": "r²SCAN's places in the smaller cell, in Å, of the atoms near the change, at the minimum and then at the saddle, where like atoms are paired by nearness. The saddle needn't lie beside the minimum, so the arrows needn't show a single hop, and an atom's periodic image may be nearer to the guest than the place that is shown. A star marks CCSD(T)'s region.", "unit_cell_ang": [[6.374, 0.0, 0.0], [0.0, 6.862, 0.0], [0.0, 0.0, 4.377]], "supercell_ang": [[6.374, 6.862, 0.0], [-6.374, 6.862, 0.0], [-6.374, 0.0, 8.754]], "atoms": ["H* 0.00 0.00 0.00 → -1.46 0.13 0.22", "F* -1.73 -0.13 1.28 → -1.61 -0.15 1.15", "F* 0.41 0.93 0.26 → 0.50 1.15 0.28", "F* -0.56 -0.82 -0.81 → -0.67 -0.95 -0.94", "F* -2.59 1.19 -1.14 → -2.36 1.06 -0.84", "Y* -0.45 1.30 -2.01 → -0.35 1.22 -1.88", "F* 1.42 -0.08 -2.04 → 1.48 -0.10 -2.03", "F* 0.25 -2.24 1.08 → 0.21 -2.30 1.07", "F -3.82 -0.98 0.17 → -3.76 -0.97 0.20", "F -1.70 2.44 1.24 → -1.73 2.44 1.28", "Y -1.97 -2.29 0.45 → -1.98 -2.44 0.37", "Y -3.60 1.17 0.94 → -3.71 1.23 1.01", "F 2.52 -0.96 0.15 → 2.51 -1.01 0.17", "F 1.41 -0.10 2.35 → 1.42 -0.10 2.36", "Y 1.29 -2.29 -1.27 → 1.25 -2.26 -1.24", "Y -0.50 1.18 2.75 → -0.40 1.25 2.70", "Y 2.81 1.15 1.02 → 2.71 1.12 0.93"]}, "run_times": ["r²SCAN single point, in the DFT code, 2 runs (65 atoms): 9 s each on 16 vCPUs (AMD EPYC).", "HSE06 single point, in the DFT code, 2 runs (65 atoms): 26 s each on 16 vCPUs (AMD EPYC).", "RPA+ single point on r²SCAN's orbitals, in the DFT code, 2 runs (65 atoms): 386 to 519 s each on 32 vCPUs (AMD EPYC).", "RPA+ single point on HSE06's orbitals, in the DFT code, 2 runs (65 atoms): 510 to 579 s each on 32 vCPUs (AMD EPYC).", "CCSD(T) within RPA+ single point on HSE06's orbitals, in the DFT code, 2 runs (65 atoms): 1,370 to 1,725 s each on 32 vCPUs (AMD EPYC)."]}